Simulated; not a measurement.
{"formula": "ZrCrFe", "space_group": "C2/m", "property": "electric field gradients and quadrupole couplings", "method": {"name": "r²SCAN", "program": "dft", "known_error": "In our tests on 74 crystals, none a known magnet or with a U, 83 quadrupole couplings lay typically 10% from the measured ones, but small ones can be far off, and in four salts with nearly degenerate d orbitals Fe's Mössbauer splittings were mostly 1.6 to 3 times too large."}, "notes": ["The gradients are for atoms at rest. Vzz is the tensor's principal value of largest size. A coupling is the size of eQVzz/h, for the isotope's tabulated quadrupole moment Q (Stone, IAEA, INDC(NDS)-0833, 2021). A site's number counts its element's sites in the structure's order.", "The gradients are those of the magnetic state, whose order, uneven filling of the orbitals or slight distortion can give a site a gradient or an asymmetry that the structure's symmetry forbids. Where it makes a site's atoms differ, the largest is given. An NQR line leaves out the hyperfine field of that order, which would split it.", "The remaining notes are on the crystal's structure and ground state.", "r²SCAN puts the magnetic metals Cr, Fe and Co too low in energy beside many of their compounds, so one that has been made can seem unstable, most of all where that element is among its competing phases.", "r²SCAN can give a metal moments that are too large, or that the real one lacks, and can choose the wrong order."], "caution": "Some of these results are doubtful; see the notes after them.", "structure": {"cell": {"a": 8.623, "b": 5.094, "c": 5.041, "beta": 122.32}, "sites": [["Zr", "4i", 0.3761, 0, 0.6273], ["Cr", "2a", 0, 0, 0], ["Cr", "2c", 0, 0, 0.5], ["Fe", "4e", 0.25, 0.25, 0]], "relaxed_in": "r²SCAN", "starting_structure": "a calculated one from the Alexandria database"}, "values": {"sites": {"Zr": {"Vzz_1e21_V_per_m2": -1.09, "asymmetry": 0.41, "isotope": "91Zr", "quadrupole_coupling_size_MHz": 4.62, "highest_NQR_line_MHz": 1.35}, "Cr1": {"Vzz_1e21_V_per_m2": -2.39, "asymmetry": 0.31, "Vzz_axis": "at 42° to its shortest bond (to Fe)", "isotope": "53Cr", "quadrupole_coupling_size_MHz": 8.67, "highest_NQR_line_MHz": 4.41}, "Cr2": {"Vzz_1e21_V_per_m2": -2.56, "asymmetry": 0.01, "Vzz_axis": "at 60° to its shortest bond (to Cr)", "isotope": "53Cr", "quadrupole_coupling_size_MHz": 9.27, "highest_NQR_line_MHz": 4.64}, "Fe": {"Vzz_1e21_V_per_m2": -3.9, "asymmetry": 0.73}}}, "ground_state": {"method": "r²SCAN", "program": "dft", "energy_above_hull_meV_per_atom": 107, "magnetic_order": "ferrimagnetic"}, "notes_on_the_results": {"notes": ["By Löwdin's projections, Cr1's d orbitals hold 5.11 electrons, and dxy + dx²−y² − (dxz + dyz)/2 − dz² is −0.08, with z along the axis of Vzz; Cr2's d orbitals hold 5.16 electrons, and dxy + dx²−y² − (dxz + dyz)/2 − dz² is −0.03, with z along the axis of Vzz. These counts move charge from anions to cations, so they compare only between sites with like neighbours, and to about 0.03 electron. A positive imbalance makes Vzz more positive, but uneven p orbitals, which aren't counted, often outweigh it.", "At Zr and Fe, a coarser mesh of k-points may change the gradient by up to a quarter, or by 0.04 × 10²¹ V/m² where it is small.", "The remaining notes are on the crystal's structure and ground state.", "The crystal's relaxation began in space group Imma with 6 atoms in the primitive cell, and didn't keep that symmetry."]}, "run_times": {"this_property": ["r²SCAN single point with electric field gradients, 2 runs (6 atoms, spin-polarised): 92 s (2,028 k-points) and 2.1 min (16×16×16 k-mesh) on 16 vCPUs (Intel Xeon).", "r²SCAN single point (6 atoms, 10×10×10 k-mesh, spin-polarised): 51 s on 16 vCPUs (Intel Xeon).", "Together these used 72 vCPU-minutes."]}}